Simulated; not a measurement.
{"formula": "ThNbN3", "space_group": "Cmcm", "property": "band gap", "method": {"name": "HSE06, without phonons or spin–orbit coupling, but for the values that name the coupling", "program": "dft", "known_error": "In our tests on 150 semiconductors to which it gave 1 to 4 eV, HSE06 missed the measured gap by 0.3 eV on average, and was up to about 1 eV too narrow in ionic ones."}, "notes": ["The change that spin–orbit coupling makes to the gap is from HSE06 made self-consistent with it.", "Coordinates of k are in the reciprocal axes of the conventional cell."], "caution": "The crystal's structure or ground state is in some doubt; see the notes after the results.", "values": {"band_gap_eV": 1.95, "gap_type": "indirect, but nearly direct", "valence_top_at": "zone-boundary point k = (0, 1, 0)", "conduction_bottom_at": "Γ", "least_direct_gap_eV": 1.96, "least_direct_gap_at": "Γ", "band_gap_with_spin_orbit_eV": 1.97, "least_direct_gap_with_spin_orbit_eV": 1.98}, "structure": {"cell": {"a": 3.666, "b": 13.453, "c": 6.075}, "sites": [["Th", "4c", 0, 0.1758, 0.25], ["Nb", "4c", 0, 0.4302, 0.25], ["N", "4c", 0, 0.9927, 0.25], ["N", "8f", 0, 0.3367, 0.0136]], "relaxed_in": "r²SCAN", "starting_structure": "a calculated one from the Open Quantum Materials Database"}, "ground_state": {"method": "r²SCAN", "program": "dft", "energy_above_hull_meV_per_atom": 48, "band_gap_eV": 1.36, "band_gap_with_spin_orbit_eV": 1.38, "magnetic_order": "none"}, "notes_on_the_results": {"notes": ["The remaining notes are on the crystal's structure and ground state.", "The crystal lies 48 meV per atom above another structure of this formula, one built by analogy with a form of ThTaN₃, in space group Pmn2_1."]}, "run_times": {"this_property": ["HSE06 single point with band energies (10 atoms, 135 k-points, bands at 4 k-points): 15 s on 16 vCPUs (AMD EPYC 9R45).", "HSE06 single point (10 atoms, 36 k-points): 9 s on 16 vCPUs (Intel Xeon Platinum 8488C).", "HSE06+SOC single point (10 atoms, 36 k-points): 36 s on 16 vCPUs (AMD EPYC).", "Together these used 16 vCPU-minutes."]}}